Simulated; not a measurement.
{"formula": "Ba2Ni2ClF7", "space_group": "P2_1/m", "property": "effective masses", "method": {"name": "r²SCAN+U without spin–orbit coupling or phonons, as the bare bands' conductivity masses, averaged over each edge's carriers at 300 K", "program": "The DFT code and BoltzTraP2 26.3.1"}, "notes": ["A carrier's mass is the harmonic mean over directions.", "The distance to the next band is the least at one k-point, among the states within 0.1 eV of the edge.", "A density-of-states mass is that of one band with both spins which would hold as many carriers.", "The moments are held in their order, which a real crystal may have lost at 300 K. Another order, even of nearly the same energy, can halve or double a heavy mass.", "Values are capped at 50 mₑ. A heavier mass is only rough, and the interpolation's noise can make it far too light.", "These masses can depend strongly on the U, and with the same U two codes differed by a quarter in one of our tests. Real carriers in such a crystal may hop as small polarons, which are left out.", "Coordinates of k are in the reciprocal axes of the conventional cell.", "The remaining notes are on the crystal's structure and ground state.", "In our tests on five chlorides and bromides, the gap in r²SCAN with a U was up to 1.5 eV too narrow. We have tested no fluoride, whose gap may be several eV too narrow.", "r²SCAN+U can choose the wrong magnetic order, or give one to a crystal that really has none."], "caution": "Some of these results are doubtful; see the notes after them.", "structure": {"cell": {"a": 7.619, "b": 5.788, "c": 8.814, "beta": 106.7}, "sites": [["Ba", "2e", 0.169, 0.25, 0.4113], ["Ba", "2e", 0.2065, 0.25, 0.9284], ["Ni", "2e", 0.6737, 0.25, 0.2665], ["Ni", "2e", 0.685, 0.25, 0.826], ["Cl", "2e", 0.6213, 0.25, 0.5321], ["F", "2e", 0.7464, 0.25, 0.0644], ["F", "4f", 0.127, 0.5094, 0.1579], ["F", "4f", 0.1398, 0.5037, 0.6558], ["F", "4f", 0.4938, 0.4978, 0.1738]], "relaxed_in": "r²SCAN+U (U = 2.4 eV on Ni)", "starting_structure": "a measured one from the Crystallography Open Database"}, "values": {"electron_mass_mₑ": 16, "electron_masses_by_direction_mₑ": {"at 3° from c": 10, "along b": 13, "at 3° from the normal to the bc plane": "over 50"}, "electron_density_of_states_mass_mₑ": 7.7, "effective_density_of_conduction_states_at_300_K_per_cm3": 5.3e+20, "conduction_bottom_at": "zone-boundary point k = (0.5, 0, 0)", "distance_to_the_next_conduction_band_of_its_spin_eV": 0.0, "distance_to_the_conduction_bottom_of_the_other_spin_eV": 0.05, "hole_mass_mₑ": 6.1, "hole_masses_by_direction_mₑ": {"along b": 2.5, "along c": 12, "normal to the bc plane": "over 50"}, "hole_density_of_states_mass_mₑ": 6.1, "effective_density_of_valence_states_at_300_K_per_cm3": 3.8e+20, "valence_top_at": "Γ", "distance_to_the_next_valence_band_of_its_spin_eV": 0.04, "distance_to_the_valence_top_of_the_other_spin_eV": 0.01}, "ground_state": {"method": "r²SCAN+U", "program": "dft", "energy_above_hull_meV_per_atom": 0, "magnetic_order": "ferrimagnetic"}, "notes_on_the_results": {"notes": ["Electrons, whose edge lies at the zone-boundary point k = (0.5, 0, 0): 9.99 mₑ at 3° from c, 13.3 along b and 67 at 3° from the normal to the bc plane, with a harmonic mean of 15.8. Their density-of-states mass, that of one band with both spins which would hold as many carriers as all their valleys do, is 7.66 mₑ. At the edge's own wavevector, the next band of its spin lies 0.19 eV higher. Among the states within 0.1 eV of the edge, that vertical distance falls to zero. The other spin's edge lies about 0.05 eV higher.", "Holes, whose edge lies at Γ: 2.46 mₑ along b, 11.8 along c and 280 normal to the bc plane, with a harmonic mean of 6.06. Their density-of-states mass, that of one band with both spins which would hold as many carriers as all their valleys do, is 6.08 mₑ. At the edge's own wavevector, the next band of its spin lies 0.24 eV lower. Among the states within 0.1 eV of the edge, that vertical distance falls to about 0.04 eV. The other spin's edge lies about 0.01 eV lower.", "The remaining notes are on the crystal's structure and ground state.", "Its opposed Ni moments are equal, as in an antiferromagnet, and it counts as ferrimagnetic only because no symmetry relates their sites."], "on_the_method": {"known_error": "We have no test on magnets or on bands as narrow as its electrons' and holes', whose masses depend strongly on the functional and the U, and whose real carriers often hop as small polarons."}}, "run_times": {"this_property": ["r²SCAN+U single point with band energies, 5 runs (24 atoms, 120 k-points, spin-polarised): from 34 s (bands at 12 k-points) to 2.1 min (bands at 320 k-points) on 16 vCPUs (AMD EPYC), summing to 7.1 min.", "BoltzTraP2, band interpolation and Boltzmann transport (24 atoms, 24 bands, 224 irreducible k-points): 12 s on 4 vCPUs (AMD EPYC).", "Together these used 1.9 vCPU-hours."]}}